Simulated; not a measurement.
{"formula": "InCl", "space_group": "P2_13", "property": "relaxed structure and ground state", "method": {"name": "PBE0", "program": "dft", "in_general": "The crystal is relaxed with density functional theory in a plane-wave PAW code, using PBE0, a hybrid functional with a quarter of exact exchange, with spin. DFT starts from a learned potential's guess (PET-MAD or PET-OMat) where that lies near the starting structure, and from the starting structure too where the guess goes far. A few collinear magnetic orders are tried wherever a moment survives, and the relaxation keeps the starting symmetry unless such an order lowers it. All this is at 0 K, for perfectly ordered crystals, without zero-point energy, spin–orbit coupling, a Hubbard U or long-range dispersion forces. Here r²SCAN relaxes each crystal first and searches its magnetic orders. PBE0 then relaxes it again on a coarser k-mesh, and its energy is corrected to the usual mesh by the change that r²SCAN shows between the two. In HSE06, where we tested it, that leaves an error of about 2 meV per atom in an insulator, and up to 20 in a metal. Where both functionals give a crystal no moments and a gap of over 0.15 eV, and r²SCAN shows that the coarser mesh displaces its structure, that is corrected in the same way.", "caveats": ["Here k is in the reciprocal axes of the conventional cell. PBE0 is meant for wide gaps. In our tests, those that it put under 5 eV were 0.5 eV too wide on average, though ZnO's and AgCl's were a little too narrow."]}, "values": {"volume_Å3_per_atom": 30.82, "density_g_per_cm3": 4.05, "formation_energy_eV_per_atom": -0.889, "band_gap_eV": 3.57, "least_direct_gap_eV": 3.57, "magnetic_order": "none"}, "structure": {"cell": {"a": 12.542}, "sites": [["In", "4a", 0.0308, 0.0308, 0.0308], ["In", "4a", 0.4685, 0.4685, 0.4685], ["In", "12b", 0.027, 0.7522, 0.7814], ["In", "12b", 0.0203, 0.7621, 0.2795], ["Cl", "4a", 0.2071, 0.2071, 0.2071], ["Cl", "4a", 0.8021, 0.8021, 0.8021], ["Cl", "12b", -0.0105, 0.304, 0.9428], ["Cl", "12b", 0.0176, 0.3057, 0.4411]], "relaxed_in": "PBE0", "starting_structure": "a measured one from the Crystallography Open Database", "before_relaxation": {"space_group": "P2_13", "cell": {"a": 12.368}, "sites": [["In", "4a", 0.032, 0.032, 0.032], ["In", "4a", 0.469, 0.469, 0.469], ["In", "12b", 0.028, 0.752, 0.778], ["In", "12b", 0.0292, 0.7487, 0.2788], ["Cl", "4a", 0.2029, 0.2029, 0.2029], ["Cl", "4a", 0.7983, 0.7983, 0.7983], ["Cl", "12b", 0.004, 0.304, 0.9472], ["Cl", "12b", 0.0097, 0.3025, 0.45]]}}, "measured": ["Measured at an unlisted temperature: a = 12.368 Å (Acta Crystallographica 20, 905, 1966; COD 2310999). The relaxed volume is 4.3% larger. In the measured cell, the relaxed fractional coordinates put every atom within 0.20 Å of its measured place."], "notes_on_the_results": {"notes": ["Relaxed InCl: space group P2_13, 64 atoms in the primitive cell, 30.82 Å³ per atom, 4.05 g/cm³", "Neighbours: In1 has 3 Cl at 2.91 Å [InCl₃ trigonal pyramid]. In2 and In4 have 3 Cl at 2.86 to 3.03 Å and 3 In at 3.63 to 3.80 Å [more Cl from 3.52 Å]. In3 has 6 Cl (3 at 2.89 to 2.93 and 3 at 3.50 to 3.72 Å) and 3 In (1 at 3.63 and 2 at 3.73 Å). Cl1 has 6 In (3 at 2.94 and 3 at 3.50 Å). Cl2 and Cl4 have 3 In at 2.86 to 2.93 Å. Cl3 has 3 In (1 at 2.89, 1 at 2.92 and 1 at 3.03 Å).", "Formation energy: −0.889 eV per atom, from tetragonal In (space group I4/mmm) and Cl₂ molecules.", "Magnetism: no moments.", "r²SCAN had relaxed the crystal to 29.49 Å³ per atom.", "Band gap (PBE0): 3.57 eV, direct, at a point near k = (0.17, 0.17, 0). On this structure r²SCAN's gap is 2.56 eV, and direct. Here k is in the reciprocal axes of the conventional cell. PBE0 is meant for wide gaps. In our tests, those that it put under 5 eV were 0.5 eV too wide on average, though ZnO's and AgCl's were a little too narrow."]}, "run_times": {"this_calculation": ["The learned potential PET-MAD, first guess at the structure, which DFT may not use (64 atoms): 14 s on 4 vCPUs (AMD EPYC).", "r²SCAN single point, 2 runs (64 atoms): 21 s (3×3×3 k-mesh) and 38 s (2×2×2 k-mesh, spin-polarised) on 16 vCPUs (AMD EPYC).", "r²SCAN single point (64 atoms, 4 k-points): 33 s on 4 vCPUs (Intel Xeon).", "r²SCAN relaxation, 2 runs (64 atoms): 27 s (3×3×3 k-mesh, 2 steps) and 1.7 min (2×2×2 k-mesh, 9 steps) on 16 vCPUs (AMD EPYC).", "PBE0 relaxation (64 atoms, 4 k-points, 5 steps): 4.5 min on 32 vCPUs (AMD EPYC).", "r²SCAN single point with band energies, 3 runs (64 atoms, 2×2×2 k-mesh): from 25 s (bands at 7 k-points) to 64 s (bands at 13 k-points) on 16 vCPUs, summing to 2.4 min.", "PBE0 single point with band energies (64 atoms, 4 k-points, bands at 2 k-points): 3.4 min on 32 vCPUs (AMD EPYC).", "Together these used 5.8 vCPU-hours."]}}